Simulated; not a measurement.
{"formula": "ZnS", "space_group": "F-43m", "property": "point defect", "of": {"defect": "interstitial Zn"}, "method": {"name": "DD-RSH-CAM supercell at one k-point, with the atoms relaxed from where r²SCAN left them after a search in PBEsol, and corrected for its size, with r²SCAN's changes of energy in a larger supercell of 128 atoms", "program": "VASP 6.6.1, with our DFT code for the band gap and the permittivities, and pydefect 0.10.1 for the correction", "known_error": "This sort of defect wasn't checked systematically, but donors' levels deeper than 0.1 eV were 0.4 eV from measured ones on average, and anion vacancies' 0.2 eV; those tests had no larger supercell and no relaxation in the hybrid."}, "notes": ["Charges from +2 to 0 were calculated, in a supercell of 54 atoms whose images lie 11.4 Å apart. There, at one mean-value k-point, away from Γ, VASP relaxed eight defect structures with PBEsol, and then, with r²SCAN, the best at each charge that the defect held. A relaxation stops, often at its first step in the second functional, once it is predicted to gain under 4 meV more in the first or 8 meV in the second, and that gain is counted. One that runs out of steps may have up to 50 meV left. The size correction (after Kumagai and Oba) uses a static permittivity of 8.5.", "Each charge's spin was chosen in PBEsol, at a k-point that splits degenerate levels, so a higher one may be the true one. Only the nearest neighbours are listed, so longer bonds may be left out.", "The remaining notes are on the crystal's structure and ground state.", "The gap in r²SCAN is typically 20 to 30% too narrow, by our tests."], "caution": "Some of these results are doubtful; see the notes after them.", "values": {"host_band_gap_eV": 4.09, "stable_charges": [2, 0], "further_charges_may_be_stable": true, "transition_levels": [{"charges": "+2/0", "above_valence_band_eV": 3.34, "below_conduction_band_eV": 0.74}]}, "structure": {"cell": {"a": 5.39}, "sites": [["Zn", "4a", 0, 0, 0], ["S", "4c", 0.25, 0.25, 0.25]], "relaxed_in": "r²SCAN", "starting_structure": "a measured one from the Crystallography Open Database"}, "ground_state": {"method": "r²SCAN", "program": "our DFT code", "energy_above_hull_meV_per_atom": 0, "magnetic_order": "none"}, "notes_on_the_results": {"notes": ["VASP then relaxed the perfect cell and four of the defect's structures in DD-RSH-CAM, on the same lattice. The perfect cell's atoms hardly moved. The valence-band top is the perfect cell's highest level, moved by r²SCAN's step from its k-point to the true top, and the gap of 4.1 eV is DD-RSH-CAM's by our DFT code. DD-RSH-CAM's share of exact exchange falls from 100% at short range to 18% at long range, which is the inverse of the crystal's electronic permittivity, and is half way between at 0.4 Å.", "With r²SCAN, VASP also relaxed the states that are stable or nearly so in a larger supercell, of 128 atoms whose images lie 15.2 Å apart, and corrected them likewise. That changed their energies by −0.04 eV at +2, +0.02 eV at +1 and −0.08 eV at 0. DD-RSH-CAM wasn't run in that cell, and its energies at those charges are given the same changes.", "As the Fermi level rises through the gap, the defect's charge goes from +2 to 0. (+2/0) lies 3.34 eV above the valence-band top and 0.74 eV below the conduction-band bottom. It takes more than one electron at once, but there the charge +1 lies 0.08 eV higher, so near that a negative U isn't shown. No negative state was found to be stable in the gap.", "Counting from the valence-band top, the study from r²SCAN's energies, in HSE06's gap of 3.4 eV, has (+2/+1) at 2.47 eV; (+1/0) unsettled at 2.70 eV. That puts (+2/+1) 0.90 eV below HSE06's conduction-band bottom. That study's energy at a charge of +1 isn't plain r²SCAN's, whose self-interaction tends to spread a carrier. The trapped electron's energy is taken from its orbital, as calculated in the same structure without that carrier. Not all of that study's levels are settled.", "At a charge of +2, it has 4 S at 2.31 Å. At a charge of 0, it has 4 Zn at 2.47 Å and 6 S at 2.72 to 2.87 Å.", "The defect's own relaxation in DD-RSH-CAM gained 0.01 eV at +2, 0.01 eV at +1 and 0.01 eV at 0. With self-interaction taken out, the study in r²SCAN traps an electron 0.90 eV from the conduction-band bottom, at a charge of +1. Methods can differ by half an eV or more on such a carrier, even on one structure.", "The following capture's numbers are only for information, and aren't settled, since one of its two states isn't counted as stable. At a charge of 0 the defect can capture a hole from the valence-band top, which frees 3.26 eV. The atoms then rearrange, by 18.2 amu^½ Å in mass-weighted distance, and give 0.45 eV to phonons, so the emission peaks at 2.81 eV. Of that relaxation, 0.12 eV is the correction for the cell's size, mostly for the ions' polarisation beyond it. The motion and its forces are only those within the cell. An atom moves by 1.5 Å or more, so that distance is too long if a like site lies nearer. By the forces that set off that motion, the phonons' mean energy is 34 meV, and so the Huang–Rhys factor is 13. That makes the band 0.29 eV wide at half its height in the cold, and 0.39 eV at 300 K. The two states' parabolas cross 4.4 eV up, which is the classical barrier to capture without light. Any error in DD-RSH-CAM's gap passes into these energies. This capture is at the level (+1/0), 3.26 eV above the valence-band top and 0.82 eV below the conduction-band bottom. That isn't among the levels above, since the state at a charge of +1 misses being stable by 0.08 eV where it comes nearest. In that state, with one unpaired electron and 36% of the atoms' spin on one Zn, it has 4 S at 2.40 to 2.43 Å and 6 Zn at 2.64 to 2.92 Å.", "No run was made at a negative charge, since the search stops where PBEsol shows no level of the defect's own for more electrons, so such a state isn't ruled out."]}, "run_times": {"this_property": ["Our DFT code, r²SCAN DFPT permittivity and Born charges with their ground state (2 atoms, 7×7×7 k-mesh, 7×7×7 k-mesh for the density and further k-points of its own for the field's response): 6 s on 4 vCPUs (AMD EPYC).", "Our DFT code, RPA@r²SCAN dielectric matrix at one q-point with its ground state (2 atoms, 2×2×2 k-mesh, 351 empty bands, 150 eV screening cutoff): 2 s on 4 vCPUs (AMD EPYC).", "Our DFT code, DD-RSH-CAM single point (2 atoms, 6×6×6 k-mesh): 6 s on 16 vCPUs (AMD EPYC).", "Our DFT code, r²SCAN single point (2 atoms, 6×6×6 k-mesh): 4 s on 4 vCPUs (AMD EPYC).", "Our DFT code, HSE06 single point (2 atoms, 6×6×6 k-mesh): 4 s on 16 vCPUs (AMD EPYC).", "Our DFT code, r²SCAN single point with band energies (2 atoms, 432 k-points, bands at 4 k-points): 3 s on 4 vCPUs (AMD EPYC).", "Our DFT code, r²SCAN DFPT Γ-point phonons, permittivity and Born charges with their ground state (2 atoms, 7×7×7 k-mesh, 7×7×7 k-mesh for the density and further k-points of its own for the field's response): 7 s on 4 vCPUs (AMD EPYC).", "pydefect, finite-size charge corrections, 22 runs: 2 to 3 s each on 4 vCPUs, summing to 52 s.", "Its runs, timed or not, include those on the perfect crystal, and the semilocal search for the defect's structures."]}}